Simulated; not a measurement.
{"formula": "Ce5Sn3", "space_group": "I4/mcm", "property": "magnetic ground state among collinear orders", "method": {"name": "r²SCAN", "program": "dft", "known_error": "On compounds of Ce, Yb and the actinides in our tests, it told rightly whether a magnet has a net moment or is an antiferromagnet in 29 of 41, and gave moments to 30 of 43 that have no magnetic order."}, "notes": ["The moments are spins alone, and a site's is that within a sphere whose radius is about 0.4 of its atom's shortest bond.", "A label such as Ce1 counts that element's sites, in the structure's order.", "The values with spin–orbit coupling rest on a further run, with no atom moved and the spins started along c. All the others leave it out. A small change in Ce's spin doesn't show that the coupling matters little.", "The polarisation is averaged over about 0.1 eV.", "r²SCAN leaves the 4f electron of trivalent Ce at the Fermi level, which can make an insulator a metal. A partly filled 4f shell has several states in r²SCAN, and a calculation can end in one that is up to 0.1 eV per atom above the lowest.", "r²SCAN can give a metal moments that are too large, or that the real one lacks, and can choose the wrong order.", "The moment on Ce is the spin alone, without the orbital moment, which opposes the spin and is usually larger."], "caution": "Some of these results are doubtful; see the notes after them.", "values": {"magnetic_order": "ferromagnetic", "kind_of_order_is_decided_in_this_method": true, "net_moment_μB_per_formula_unit": 8.76, "magnetisation_T": 0.41, "site_moments_μB": {"Ce1": 1.34, "Ce2": 1.35, "Sn1": -0.07, "Sn2": -0.1}, "spin_polarisation_at_fermi_level_percent": 61, "with_spin_orbit": {"sizes_of_spin_moments_μB": {"Ce": 1.34}, "net_spin_moment_μB_per_formula_unit": 8.78}, "without_it_on_the_same_k_points": {"sizes_of_spin_moments_μB": {"Ce": 1.36}, "net_spin_moment_μB_per_formula_unit": 8.84}}, "structure": {"cell": {"a": 12.676, "c": 6.228}, "sites": [["Ce", "4b", 0, 0.5, 0.25], ["Ce", "16k", 0.084, 0.2184, 0], ["Sn", "4a", 0, 0, 0.25], ["Sn", "8h", 0.1596, 0.6596, 0]], "relaxed_in": "r²SCAN", "starting_structure": "a measured one from the Crystallography Open Database"}, "ground_state": {"method": "r²SCAN", "program": "dft", "energy_above_hull_meV_per_atom": 0}, "notes_on_the_results": {"notes": ["By their coarse meshes of k-points, the list's energies can be several meV off.", "This is the lowest state found from 13 collinear starts. The list's distances and energies, per Ce, are from rougher runs with fewer k-points, on the structure relaxed from parallel spins. The differences below zero are too small for those runs to tell, and the lowest had no final run. The list leaves out further states, from +26 up."]}}